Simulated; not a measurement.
{"formula": "V4Mo2O13", "space_group": "P1", "property": "effective masses", "method": {"name": "r²SCAN+U without spin–orbit coupling or phonons, as the bare bands' conductivity masses, averaged over each edge's carriers at 300 K", "program": "The DFT code and BoltzTraP2 26.3.1"}, "notes": ["A carrier's mass is the harmonic mean over directions.", "The distance to the next band is the least at one k-point, among the states within 0.1 eV of the edge.", "A density-of-states mass is that of one band with both spins which would hold as many carriers.", "The moments are held in their order, which a real crystal may have lost at 300 K. Another order, even of nearly the same energy, can halve or double a heavy mass.", "Values are capped at 50 mₑ. A heavier mass is only rough, and the interpolation's noise can make it far too light.", "These masses can depend strongly on the U, and with the same U two codes differed by a quarter in one of our tests. Real carriers in such a crystal may hop as small polarons, which are left out.", "Coordinates of k are in the reciprocal axes of the conventional cell.", "The remaining notes are on the crystal's structure and ground state.", "In our tests on oxides, the gap in r²SCAN with a U missed measured ones by 0.5 eV on average, and was about as often too wide as too narrow.", "r²SCAN+U can choose the wrong magnetic order, or give one to a crystal that really has none."], "caution": "Some of these results are doubtful; see the notes after them.", "structure": {"cell": {"a": 5.064, "b": 5.226, "c": 9.137, "alpha": 99.43, "beta": 89.63, "gamma": 98.81}, "sites": [["V", "1a", 0, 0, 0], ["V", "1a", 0.1394, 0.7737, 0.6768], ["V", "1a", 0.5086, 0.2395, 0.2517], ["V", "1a", 0.7331, 0.1103, 0.6195], ["Mo", "1a", 0.0408, 0.718, 0.3205], ["Mo", "1a", 0.4609, 0.5124, 0.9103], ["O", "1a", 0.0115, 0.912, 0.5005], ["O", "1a", 0.2089, 0.4558, 0.3297], ["O", "1a", 0.2061, 0.9255, 0.1949], ["O", "1a", 0.2867, 0.321, 0.0391], ["O", "1a", 0.2827, 0.778, 0.8833], ["O", "1a", 0.4775, 0.3031, 0.7445], ["O", "1a", 0.4722, 0.8203, 0.6048], ["O", "1a", 0.602, 0.1795, 0.4139], ["O", "1a", 0.7123, 0.597, 0.2584], ["O", "1a", 0.7369, 0.122, 0.1122], ["O", "1a", 0.7894, 0.6347, 0.9693], ["O", "1a", 0.9353, 0.0217, 0.7832], ["O", "1a", 0.9712, 0.4698, 0.6383]], "relaxed_in": "r²SCAN+U (U = 1 eV on V and 2.7 eV on Mo)", "starting_structure": "a calculated one from the Open Quantum Materials Database"}, "values": {"electron_mass_mₑ": 5.4, "electron_masses_by_direction_mₑ": {"at 41° from the normal to the ac plane": 2.4, "at 14° from the normal to the ab plane": 13, "at 41° from a": 18}, "electron_density_of_states_mass_mₑ": 6.1, "effective_density_of_conduction_states_at_300_K_per_cm3": 3.7e+20, "conduction_bottom_at": "zone-boundary point k = (0.5, −0.5, 0.5)", "distance_to_the_next_conduction_band_of_its_spin_eV": 0.06, "distance_to_the_conduction_bottom_of_the_other_spin_eV": 0.27, "hole_mass_mₑ": 2.8, "hole_masses_by_direction_mₑ": {"at 39° from the normal to the bc plane": 1.0, "at 42° from b": 12, "at 12° from c": "over 50"}, "hole_density_of_states_mass_mₑ": 3.6, "effective_density_of_valence_states_at_300_K_per_cm3": 1.7e+20, "valence_top_at": "Γ", "distance_to_the_next_valence_band_of_its_spin_eV": 0.19, "distance_to_the_valence_top_of_the_other_spin_eV": 2.43}, "ground_state": {"method": "r²SCAN+U", "program": "dft", "energy_above_hull_meV_per_atom": 98, "magnetic_order": "ferromagnetic", "kind_of_order_is_decided_in_this_method": false}, "notes_on_the_results": {"notes": ["Holes, whose edge lies at Γ: 1.03 mₑ at 39° from the normal to the bc plane, 12.4 at 42° from b and 55 at 12° from c, with a harmonic mean of 2.81. Their density-of-states mass, that of one band with both spins which would hold as many carriers as all their valleys do, is 3.57 mₑ. At the edge's own wavevector, the next band of its spin lies 0.40 eV lower. Among the states within 0.1 eV of the edge, that vertical distance falls to about 0.19 eV. The other spin's edge lies about 2.43 eV lower.", "The gap of these bands, 0.41 eV, is well under HSE06's, 1.31, but HSE06 can overstate the gaps of such compounds, so either may be the nearer.", "The real crystal may be a metal, without these band edges.", "The remaining notes are on the crystal's structure and ground state.", "The magnetic order is undecided, since the lowest states are too close to rank with confidence.", "The gap depends on the order: in r²SCAN+U and on the same k-points, another state, with opposed spins and no net moment, has a gap that is 0.16 eV wider."], "on_the_method": {"known_error": "We have no test on magnets or on bands as narrow as its electrons', whose masses depend strongly on the functional and the U, and whose real carriers often hop as small polarons."}}, "run_times": {"this_property": ["r²SCAN+U single point with band energies, 6 runs (19 atoms, 192 k-points, spin-polarised): from 38 s (bands at 1 k-point) to 2.1 min (bands at 320 k-points) on 16 vCPUs (AMD EPYC), summing to 8.5 min.", "BoltzTraP2, band interpolation and Boltzmann transport (19 atoms, 8 bands, 633 irreducible k-points): 21 s on 4 vCPUs (Intel Xeon).", "Together these used 2.3 vCPU-hours."]}}